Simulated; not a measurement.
{"formula": "La4SnGe", "space_group": "P2_1/m", "property": "altermagnetism and spin splitting", "method": {"name": "r²SCAN", "program": "dft", "known_error": "Its classing of a given order agreed with a second analysis for all 137 antiferromagnets in our tests, so it is as sure as the calculated order and structure."}, "notes": ["In the calculated order, spins are parallel out to 4.54 Å, and opposed in all of the La2–La2 pairs at 5.18 Å and in none at 5.20 Å. An element's sites are numbered as they come in the structure. The real crystal's pattern can be another.", "The values leave out spin–orbit coupling.", "The remaining notes are on the crystal's structure and ground state.", "r²SCAN can give a metal moments that are too large, or that the real one lacks, and can choose the wrong order."], "caution": "The crystal's structure or ground state is in some doubt; see the notes after the results.", "structure": {"cell": {"a": 6.026, "b": 7.012, "c": 9.18, "beta": 101.34}, "sites": [["La", "2e", 0.1648, 0.25, 0.05], ["La", "2e", 0.7908, 0.25, 0.631], ["La", "4f", 0.3203, 0.5253, 0.7414], ["Sn", "2e", 0.2264, 0.25, 0.4166], ["Ge", "2e", 0.6565, 0.25, 0.9485]], "relaxed_in": "r²SCAN", "starting_structure": "a calculated one from the Alexandria database"}, "values": {"is_altermagnet": false, "largest_spin_moment_within_a_sphere_μB": 0.23}, "ground_state": {"method": "r²SCAN", "program": "dft", "energy_above_hull_meV_per_atom": 70, "magnetic_order": "antiferromagnetic", "kind_of_order_is_decided_in_this_method": false}, "notes_on_the_results": {"notes": ["It isn't an altermagnet, since a translation takes one spin's atoms to the other's, which makes the two spins' bands the same at every k-point. None of the orders that were searched is one.", "The remaining notes are on the crystal's structure and ground state.", "The magnetic order is undecided, since the lowest states are too close to rank with confidence."]}}